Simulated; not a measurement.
{"formula": "C15H18N2O2", "space_group": "P-1", "property": "Bader charges", "method": {"name": "r²SCAN+rVV10, with Bader's analysis of the density", "program": "our DFT code", "known_error": "In our tests on over 100 crystals, our DFT code's and VASP's mean charges of an element differed by 0.01 e in the median, and by about 0.3 e at most, in perchlorates, where our DFT code's match a calculation with all the electrons."}, "notes": ["Sites are numbered by element in the order of the structure's list, and are given only where an element's atoms differ by 0.05 e or more.", "A Bader charge is not an oxidation state: in a salt it's usually smaller, and in an alloy it also counts how the atoms share the space.", "Our own script averages the atoms' charges, and gives any maximum of the density on a bond between two like atoms of a non-metal or metalloid to those atoms.", "The remaining notes are on the crystal's structure and ground state.", "In a crystal of molecules, the gap in r²SCAN+rVV10 was typically 35 to 45% narrower than by G₀W₀ in our tests."], "structure": {"cell": {"a": 8.253, "b": 9.291, "c": 9.169, "alpha": 84.91, "beta": 70.34, "gamma": 78.77}, "sites": [["C", "2i", 0.029, 0.1933, 0.0079], ["C", "2i", 0.0167, 0.6299, 0.1906], ["C", "2i", 0.0664, 0.747, 0.0889], ["C", "2i", 0.126, 0.5574, 0.2872], ["C", "2i", 0.1316, 0.4229, 0.8051], ["C", "2i", 0.1464, 0.6522, 0.4058], ["C", "2i", 0.175, 0.2496, 1.0041], ["C", "2i", 0.2287, 0.3645, 0.902], ["C", "2i", 0.2906, 0.9198, 0.6389], ["C", "2i", 0.3688, 1.0136, 0.6963], ["C", "2i", 0.3855, 0.4266, 0.8956], ["C", "2i", 0.3838, 0.1801, 0.3279], ["C", "2i", 0.3835, 0.9358, 0.2286], ["C", "2i", 0.4638, 0.2688, 0.3822], ["C", "2i", 0.4694, 0.0352, 0.2869], ["H", "2i", 0.01, 0.897, 0.9129], ["H", "2i", 0.0716, 0.4634, 0.3522], ["H", "2i", 0.0822, 0.0686, 0.6183], ["H", "2i", 0.0949, 0.8892, 0.5624], ["H", "2i", 0.1711, 0.513, 0.7252], ["H", "2i", 0.181, 0.7904, 0.0848], ["H", "2i", 0.2488, 0.2031, 0.0803], ["H", "2i", 0.2577, 0.512, 0.2129], ["H", "2i", 0.2429, 0.9744, 0.26], ["H", "2i", 0.2531, 0.2195, 0.3241], ["H", "2i", 0.3004, 0.1249, 0.7233], ["H", "2i", 0.3235, 0.7113, 0.5529], ["H", "2i", 0.3471, 0.5417, 0.9286], ["H", "2i", 0.405, 0.3807, 0.4179], ["H", "2i", 0.4373, 0.9302, 0.1021], ["H", "2i", 0.4512, 0.3665, 0.9738], ["H", "2i", 0.4069, 0.824, 0.2741], ["H", "2i", 0.4798, 0.4235, 0.7783], ["O", "2i", 0.0378, 0.7674, 0.4505], ["O", "2i", 0.2729, 0.6039, 0.4556], ["N", "2i", 0.1361, 0.9599, 0.617], ["N", "2i", 0.3768, 0.7807, 0.6041]], "relaxed_in": "r²SCAN+rVV10", "starting_structure": "a measured one from the Crystallography Open Database"}, "values": {"mean_charges_e": {"C": 0.2, "H": 0.13, "O": -1.29, "N": -1.37}, "charges_of_unlike_sites_e": {"C1": -0.05, "C2": -0.01, "C3": -0.06, "C4": -0.01, "C5": -0.05, "C6": 1.73, "C7": -0.05, "C8": -0.02, "C9": 1.09, "C10": 0.0, "C11": -0.03, "C12": 0.0, "C13": -0.02, "C14": 0.43, "C15": -0.01, "H1": 0.06, "H2": 0.05, "H3": 0.51, "H4": 0.51, "H5": 0.06, "H6": 0.03, "H7": 0.02, "H8": 0.04, "H9": 0.04, "H10": 0.09, "H11": 0.1, "H12": 0.56, "H13": 0.02, "H14": 0.17, "H15": 0.03, "H16": 0.0, "H17": 0.05, "H18": 0.05}, "mean_basin_volumes_Å3": {"C": 10.0, "H": 5.9, "O": 16.8, "N": 15.4}}, "ground_state": {"method": "r²SCAN+rVV10", "program": "our DFT code", "energy_above_hull_meV_per_atom": 120, "magnetic_order": "none"}, "notes_on_the_results": {"notes": ["The remaining notes are on the crystal's structure and ground state.", "Its volume ends 8% smaller than in the measured structure from which it began. The calculation leaves out thermal and zero-point expansion."]}, "run_times": {"this_property": ["Our DFT code, r²SCAN+rVV10 single point with Bader charges (74 atoms, 72 k-points): 68 s on 16 vCPUs (Intel Xeon)."]}}